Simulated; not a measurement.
{"formula": "PbWO4", "space_group": "I4_1/a", "property": "an insulator's quasiparticle gap, with spin–orbit coupling", "method": {"name": "G₀W₀ with spin–orbit coupling, starting from the crystal as relaxed in r²SCAN", "program": "dft", "run_in": "G₀W₀ with spin–orbit coupling", "as_run": ["G₀W₀ from r²SCAN, by the DFT code, on the structure that r²SCAN relaxed in the DFT code, with the screening's full dependence on frequency and without phonons. Each band edge is then moved as spin–orbit coupling moves it in r²SCAN."], "by_quantity": ["band gap, least direct gap: G₀W₀ from r²SCAN, plus r²SCAN's shift by spin–orbit coupling"], "in_general": "One step of many-body perturbation theory corrects the band edges, usually r²SCAN's. With elements beyond Ni, each then moves as spin–orbit coupling moves it in r²SCAN. Excitons and phonons are left out. On 23 heavy-atom crystals it missed measured gaps by 0.2 eV on average and 0.9 at worst, mostly too wide. Beyond those, CsF's was 0.8 too narrow. Copper's filled d levels make gaps about 1 eV too narrow, probably partly because our basis is incomplete. The DFT code calculates the quasiparticle levels, and r²SCAN's with and without the coupling. Our own scripts extrapolate the first in plane waves and k-points, interpolate them onto the crystal's denser bands, and add the coupling's effect.", "caveats": ["No parameter was fitted to measurement, but r²SCAN is G₀W₀'s usual start here because it came nearest to measured gaps in tests, which may have included this crystal."]}, "notes": ["G₀W₀ from r²SCAN, by the DFT code, on the structure that r²SCAN relaxed in the DFT code, with the screening's full dependence on frequency and without phonons. Each band edge is then moved as spin–orbit coupling moves it in r²SCAN."], "caution": "Some of these results are doubtful; see the notes after them.", "values": {"band_gap_by_G₀W₀_plus_r²SCAN's_shift_by_spin–orbit_coupling_in_eV": 4.84, "least_direct_gap_by_G₀W₀_plus_r²SCAN's_shift_by_spin–orbit_coupling_in_eV": 4.93, "excess_of_the_least_direct_gap_over_the_band_gap_by_G₀W₀_plus_r²SCAN's_shift_by_spin–orbit_coupling_in_eV": 0.09}, "structure": {"origin_choice": 2, "cell": {"a": 5.482, "c": 12.029}, "sites": [["Pb", "4a", 0, 0.25, 0.125], ["W", "4b", 0, 0.25, 0.625], ["O", "16f", 0.1412, 0.0182, 0.7073]], "relaxed_in": "r²SCAN", "starting_structure": "a measured one from the Crystallography Open Database"}, "notes_on_the_results": {"notes": ["Band gap in G₀W₀, with spin–orbit coupling: 4.84 eV, indirect, from a point near k = (0.35, 0.4, 0.01) to a point near k = (0.46, 0, 0). The least direct gap is 4.93 eV, at a point near k = (0.46, 0, 0). Here k is in the reciprocal axes of the conventional cell. Without the coupling the band gap is 5.09 eV. The steps and the error that follow are of that gap.", "In r²SCAN, G₀W₀'s two edge states lie 3.67 eV apart. With bare exact exchange in place of r²SCAN's exchange and correlation they would lie 11.8 eV apart, so screening takes back 6.7 eV. The quasiparticles' weights Z are 0.78 at the top and 0.81 at the bottom.", "Convergence: 64 k-points, with the screening and the empty bands cut off at 100 eV, give an unconverged 4.88 eV. Extrapolating the mesh, from 27 and 64 points, changes that by +0.01 eV. Extrapolating the basis, by runs with harder PAW files and cutoffs of up to 260 eV on a coarser mesh, and by a remainder that is fitted to higher cutoffs in small cells, changes it by +0.20 eV. An edge lies between the mesh's points, where the correction is interpolated. The numerical error is about ±0.08 eV, mostly from the basis."], "on_the_method": {"caveats": ["An edge lies between the mesh's points, where the correction is interpolated. The numerical error is about ±0.08 eV, mostly from the basis."], "uncertainty_of_the_calculation": {"band gap": "0.08 eV"}}}, "run_times": {"this_calculation": ["G₀W₀@r²SCAN quasiparticle energies with their ground state, 4 runs (12 atoms): from 30 s (4 k-points, 462 bands, 100 eV screening cutoff) to 2.8 min (4 k-points, 944 bands, 165 eV screening cutoff) on 4 vCPUs (Intel Xeon), summing to 7.2 min.", "G₀W₀@r²SCAN quasiparticle energies with their ground state, 2 runs (12 atoms): 3.8 min (4 k-points, 1,794 bands, 260 eV screening cutoff) and 10 min (4×4×4 k-mesh, 462 bands, 100 eV screening cutoff) on 16 vCPUs.", "r²SCAN single point with band energies, 2 runs (12 atoms, 75 k-points): 4 s (bands at 3 k-points) and 20 s (bands at 12 k-points) on 4 vCPUs (Intel Xeon).", "r²SCAN+SOC single point with band energies (12 atoms, 75 k-points, with a search for the band edges over many further k-points): 3.7 min on 16 vCPUs (Intel Xeon).", "Together these used 5.3 vCPU-hours."]}}